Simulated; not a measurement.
{"formula": "Bi4O3(BO3)2", "space_group": "P2_1/c", "property": "point defect", "of": {"defect": "O vacancy", "site": ["O", "4e", 0.421, 0.1547, 0.5135]}, "method": {"name": "r²SCAN supercell at one k-point, searched from several starting structures in PBEsol, corrected for its size, and set against HSE06's band edges", "program": "VASP 6.6.1, with our DFT code for the band edges and the permittivity, and pydefect 0.10.1 for the correction", "known_error": "Seven anion vacancies' levels were 0.6 eV from measured ones on average; formation energies were 0.5 eV off for Schottky and Frenkel pairs, nearly all in halides, and a like calculation of neutral oxygen vacancies was 0.8 eV off."}, "notes": ["The band edges are HSE06's, by our DFT code, 4.0 eV apart. Aligned by the mean electrostatic potential, HSE06's valence-band top lies 0.54 eV below r²SCAN's, and its conduction-band bottom 0.21 eV above r²SCAN's, whose gap is 3.26 eV with the supercell's settings. These values leave out spin–orbit coupling, which narrows the ground state's gap by 0.46 eV. Unless it is said below, a deep level stays put while those edges move, so its depth changes by that edge's shift.", "The remaining notes are on the crystal's structure and ground state.", "With spin–orbit coupling a gap in r²SCAN is usually too narrow, so it needn't be nearer the real one than the gap without."], "caution": "Some of these results are doubtful; see the notes after them.", "values": {"stable_charges": null, "transition_levels": null, "formation_energy_with_fermi_level_at_valence_band_top_eV": null, "formation_energy_with_fermi_level_in_mid_gap_eV": null}, "structure": {"cell": {"a": 11.14, "b": 6.635, "c": 11.083, "beta": 90.89}, "sites": [["Bi", "4e", 0.0036, 0.0769, 0.1585], ["Bi", "4e", 0.1565, 0.5639, 0.0199], ["Bi", "4e", 0.3053, 0.0489, 0.9908], ["Bi", "4e", 0.492, 0.0167, 0.3467], ["B", "4e", 0.2518, 0.2346, 0.7661], ["B", "4e", 0.2754, 0.7423, 0.2453], ["O", "4e", -0.0003, 0.6036, 0.8946], ["O", "4e", 0.1165, 0.5996, 0.5041], ["O", "4e", 0.1595, 0.678, 0.2206], ["O", "4e", 0.1783, 0.2299, 0.8665], ["O", "4e", 0.2123, 0.1847, 0.1586], ["O", "4e", 0.3127, 0.7119, 0.8604], ["O", "4e", 0.3524, 0.7449, 0.6481], ["O", "4e", 0.3645, 0.1568, 0.7828], ["O", "4e", 0.421, 0.1547, 0.5135]], "relaxed_in": "r²SCAN", "starting_structure": "a measured one from the Crystallography Open Database"}, "ground_state": {"method": "r²SCAN", "program": "our DFT code", "energy_above_hull_meV_per_atom": 0, "magnetic_order": "none"}, "notes_on_the_results": {"notes": ["Charges from +2 to 0 were calculated, in a supercell of 120 atoms whose images lie 12.9 Å apart. There, at one mean-value k-point, away from Γ, VASP relaxed nine defect structures with PBEsol, and then, with r²SCAN, the best at each charge that the defect held. A relaxation stops, often at its first step in the second functional, once it is predicted to gain under 4 meV more in the first or 8 meV in the second, and that gain is counted. One that runs out of steps may have up to 50 meV left. The size correction (after Kumagai and Oba) uses a static permittivity of 19 to 85 by axis. Of three sites it is on the one that is lowest at a charge of +2, by 0.88 and 0.88 eV in PBEsol. Its other charges were started only there, and on another site its levels may differ. Of the nine sites that O has, only three were calculated.", "The defect's levels aren't settled, since at a charge of +1 a run didn't finish or didn't settle.", "The study goes on without counting those runs of the defect, so none of the numbers below is settled. As the Fermi level rises through the gap, the defect's charge goes from +2 to 0. (+2/0) lies 2.35 eV above the valence-band top and 1.66 eV below the conduction-band bottom. It takes more than one electron at once (negative U), and there the charge +1 lies 0.22 eV higher.", "At a charge of +2, its 3 nearest Bi (at first 2.14 to 2.36 Å away) move by up to 0.4 Å outwards. At a charge of 0, its 3 nearest Bi (at first 2.14 to 2.36 Å away) move by up to 0.2 Å outwards and 0.2 Å inwards.", "Formation energy, not settled: 0.63 eV with the Fermi level in mid-gap (−3.38 eV at the valence-band top and 1.32 eV at the conduction-band bottom), under the conditions of growth that favour the defect most, with a chemical potential, counted from the element at 0 K, of −2.21 eV for O, in equilibrium with elemental Bi and solid BiBO₃ from the Materials Project. Under the conditions that favour it least, it costs 1.11 eV more. Where the energy is below zero, the defect would form until it had moved the Fermi level.", "At a charge of 0 the defect can capture a hole from the valence-band top, which frees 2.12 eV. Its luminescence isn't settled, since its levels aren't, so these numbers are only for information. The atoms then move, by 5.7 amu^½ Å in mass-weighted distance, and give 1.07 eV to phonons, so the emission peaks at 1.06 eV. Of that relaxation, 0.29 eV is the correction for the cell's size, mostly for the ions' polarisation beyond it. The motion and its forces are only those within the cell. By the forces that set off that motion, the phonons' mean energy is 40 meV, and so the Huang–Rhys factor is 27. That makes the band 0.49 eV wide at half its height in the cold, and 0.60 eV at 300 K. The two states' parabolas cross 0.26 eV up, which is the classical barrier to capture without light. Any error in HSE06's gap passes into these energies. This capture is at the level (+1/0), 2.12 eV above the valence-band top and 1.88 eV below the conduction-band bottom. That isn't among the levels above, since the state at a charge of +1 misses being stable by 0.22 eV where it comes nearest. In that state, with one unpaired electron and 62% of the atoms' spin on two Bi, its 3 nearest Bi (at first 2.14 to 2.36 Å away) move by up to 0.2 Å outwards.", "At a charge of +1 at least one starting structure didn't settle, or rearranged the whole cell, and is left out. No run was made at a negative charge, since the search stops where PBEsol shows no level of the defect's own for more electrons, so such a state isn't ruled out.", "The remaining notes are on the crystal's structure and ground state.", "The ground state's band edges weren't searched for again with spin–orbit coupling, so its gap with that may be too wide.", "Without spin–orbit coupling, a wide gap in r²SCAN of an oxide of Bi is typically within about 10% of the measured edge of absorption."]}, "run_times": {"this_property": ["Our DFT code, r²SCAN single point (60 atoms, 12 k-points): 14 s on 16 vCPUs (AMD EPYC).", "Our DFT code, HSE06 single point (60 atoms, 12 k-points): 3.7 min on 32 vCPUs (AMD EPYC).", "Our DFT code, r²SCAN single point with band energies (60 atoms, 45 k-points, bands at 4 k-points): 29 s on 16 vCPUs (AMD EPYC).", "Our DFT code, r²SCAN DFPT Γ-point phonons, permittivity and Born charges with their ground state (60 atoms, 12 k-points, further k-points of its own for the field's response): 4.5 min on 16 vCPUs (AMD EPYC).", "Our DFT code, r²SCAN DFPT Γ-point phonons with their ground state (60 atoms, 54 k-points): 20 min on 16 vCPUs (AMD EPYC).", "pydefect, finite-size charge corrections, 8 runs: 2 to 3 s each on 4 vCPUs (AMD EPYC), summing to 20 s.", "Its runs, timed or not, include those on the perfect crystal, and any on an element, but not those behind its hull of competing phases."]}}